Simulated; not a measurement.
{"formula": "ZnCrF5", "space_group": "P2_1/c", "property": "a calculation that gave no result", "of": {"calculation": "magnetocrystalline anisotropy", "settings": {"functional": "r2SCAN", "self-consistent": false}}, "method": {"name": "magnetocrystalline anisotropy, for the crystal as relaxed in r²SCAN+U (U = 1 eV on Cr)", "program": "dft"}, "notes": ["The remaining notes are on the crystal's structure and ground state.", "In our tests on five chlorides and bromides, the gap in r²SCAN with a U was up to 1.5 eV too narrow. We have tested no fluoride, whose gap may be several eV too narrow.", "r²SCAN+U can choose the wrong magnetic order, or give one to a crystal that really has none."], "caution": "The crystal's structure or ground state is in some doubt; see the notes after the results.", "structure": {"cell": {"a": 5.048, "b": 9.684, "c": 7.326, "beta": 109.04}, "sites": [["Zn", "4e", -0.0113, -0.004, 0.2671], ["Cr", "4e", 0.4083, 0.2427, 0.1216], ["F", "4e", 0.0987, 0.1197, 0.0876], ["F", "4e", 0.1596, 0.1069, 0.5156], ["F", "4e", 0.2707, 0.6439, 0.837], ["F", "4e", 0.3631, 0.5895, 0.278], ["F", "4e", 0.3804, 0.1911, 0.863]], "relaxed_in": "r²SCAN+U (U = 1 eV on Cr)", "starting_structure": "a calculated one from the Alexandria database"}, "ground_state": {"method": "r²SCAN+U", "program": "dft", "energy_above_hull_meV_per_atom": 50, "magnetic_order": "ferromagnetic", "kind_of_order_is_decided_in_this_method": false}, "notes_on_the_results": {"notes": ["The anisotropy is not settled, since spin–orbit coupling cants the spins or mixes the levels too strongly for second variation to hold. Second variation gives K = 16.15 MJ/m³, which isn't given as a value. Spin–orbit coupling is added to the collinear state by second variation. In r²SCAN the spin moments within atomic spheres are Cr 2.37 μB. This calculation leaves out the U, so its moments and gap differ from the ground state's. The net spin moment gives μ₀M = 0.41 T. Without spin–orbit coupling, and on a rough k-mesh, the gap is about 2.7 eV. The finest k-mesh has 360 points, with 185 empty bands and a smearing of 0.05 eV.", "The remaining notes are on the crystal's structure and ground state.", "The magnetic order is undecided, since the lowest states are too close to rank with confidence.", "The gap depends on the order: in r²SCAN+U and on the same k-points, another state, with opposed spins and no net moment, has a gap that is 0.07 eV wider."]}, "run_times": {"this_calculation": ["r²SCAN single point with force-theorem magnetic anisotropy, 2 runs (28 atoms, 45 k-points, spin-polarised): 48 s and 3.8 min (360-point k-mesh for the non-self-consistent bands) on 16 vCPUs (AMD EPYC).", "pymatgen, Ewald sums of magnetic dipoles: 1 s on 4 vCPUs (AMD EPYC).", "Together these used 73 vCPU-minutes."]}}